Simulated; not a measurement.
{"formula": "GeSeS", "space_group": "Pmm2", "property": "phonon spectrum", "method": {"name": "harmonic phonons by finite displacements in r²SCAN+rVV10", "program": "The DFT code for the forces and phonopy 4.13 for the interpolation, with our own scripts for the force constants and sums", "known_error": "In our tests of r²SCAN on insulators without moments, the highest optical frequency at Γ, without any longitudinal shift, was typically 1.3% from the measured one (91 crystals) and the entropy at 298 K 1.2% (62), with nine in ten within about 6 and 4%, but one soft polar mode was 30% too low."}, "notes": ["The force constants are from frozen waves at 15 distinct wavevectors, on a superlattice that is at least 13 Å across.", "The sums over the modes are given whether or not the crystal survives to each temperature, and leave out anharmonicity and thermal expansion.", "An instability between the calculated wavevectors could be missed, as could a weak one to a uniform strain.", "The Debye temperature is that of a Debye spectrum with the same mean frequency, and can lie far from the usual one, which rests on the sound waves.", "Wavevectors q are in the reciprocal axes of the conventional cell."], "caution": "Some of these results are doubtful; see the notes after them.", "structure": {"cell": {"a": 3.516, "b": 3.622, "c": 5.722}, "sites": [["Ge", "1a", 0, 0, 0], ["Se", "1b", 0, 0.5, 0.265], ["S", "1c", 0.5, 0, 0.7539]], "relaxed_in": "r²SCAN+rVV10", "starting_structure": "a calculated one from the Alexandria database"}, "values": {"has_imaginary_modes": false, "highest_frequency_cm-1": 423, "optical_frequencies_at_gamma_cm-1": [80, 119, 243, 264, 313, 416], "frequencies_at_zone_boundary_cm-1": {"q = (0, 0, 1/2)": [23, 28, 48, 82, 116, 243, 263, 316, 423], "q = (1/2, 0, 1/2)": [32, 74, 99, 133, 200, 241, 273, 352, 377], "q = (1/2, 0, 0)": [40, 81, 97, 138, 187, 240, 271, 353, 383], "q = (0, 1/2, 1/2)": [43, 46, 74, 109, 208, 249, 284, 310, 388], "q = (0, 1/2, 0)": [43, 55, 86, 117, 196, 246, 280, 311, 390], "q = (1/2, 1/2, 0)": [94, 129, 137, 182, 185, 238, 276, 346, 346], "q = (1/2, 1/2, 1/2)": [102, 133, 134, 177, 178, 237, 272, 346, 350]}, "dispersion_cm-1": {"(ζ, 0, 0)": {"ζ = 0": [0, 0, 0, 80, 119, 243, 264, 313, 416], "ζ = 1/8": [9, 21, 66, 112, 117, 242, 263, 380, 402], "ζ = 1/4*": [20, 39, 108, 110, 158, 241, 260, 373, 379], "ζ = 3/8*": [33, 70, 102, 131, 181, 240, 266, 359, 385], "ζ = 1/2": [40, 81, 97, 138, 187, 240, 271, 353, 383]}, "(0, ζ, 0)": {"ζ = 0": [0, 0, 0, 80, 119, 243, 264, 313, 416], "ζ = 1/8*": [8, 14, 62, 76, 139, 255, 264, 312, 410], "ζ = 1/4": [22, 47, 68, 102, 171, 245, 287, 312, 399], "ζ = 3/8*": [36, 59, 75, 116, 190, 241, 289, 311, 392], "ζ = 1/2": [43, 55, 86, 117, 196, 246, 280, 311, 390]}, "(0, 0, ζ)": {"ζ = 0": [0, 0, 0, 80, 119, 243, 264, 313, 416], "ζ = 1/8*": [9, 11, 18, 80, 119, 243, 264, 313, 417], "ζ = 1/4*": [16, 20, 34, 81, 118, 243, 263, 314, 419], "ζ = 3/8*": [21, 26, 44, 81, 116, 243, 263, 315, 422], "ζ = 1/2": [23, 28, 48, 82, 116, 243, 263, 316, 423]}}, "density_of_states": {"bin_width_cm-1": 25, "percent_of_modes": [1, 5, 8, 9, 12, 8, 5, 7, 0, 11, 8, 3, 3, 6, 7, 5, 1]}, "mean_frequency_cm-1": 197, "mean_frequency_by_element_cm-1": {"Ge": 202, "Se": 148, "S": 243}, "debye_temperature_of_the_mean_frequency_K": 379, "widest_gap_cm-1": 23, "branch_groups": [{"branches": 5, "range_cm-1": [0, 208], "kinetic_energy_percent": {"Se": 41, "Ge": 31, "S": 29}}, {"branches": 2, "range_cm-1": [231, 291], "kinetic_energy_percent": {"Se": 47, "Ge": 42, "S": 11}}, {"branches": 2, "range_cm-1": [310, 423], "kinetic_energy_percent": {"S": 67, "Ge": 32}}], "zero_point_energy_meV_per_atom": 36.7, "vibrational_free_energy_meV_per_atom": {"50 K": 36, "100 K": 32, "200 K": 13, "298 K": -16, "600 K": -146, "1000 K": -377}, "vibrational_entropy_J_per_K_mol_atoms": {"50 K": 4.4, "100 K": 11.6, "200 K": 23.8, "298 K": 32.4, "600 K": 49.0, "1000 K": 61.6}, "isochoric_heat_capacity_J_per_K_mol_atoms": {"50 K": 7.1, "100 K": 14.0, "200 K": 20.5, "298 K": 22.7, "600 K": 24.3, "1000 K": 24.7}, "isochoric_specific_heat_at_298_K_J_per_g_K": 0.371, "mean_on_site_force_constant_N_per_m": {"Ge": 227, "Se": 133, "S": 136}, "rms_displacement_along_one_axis_at_298_K_Å": null, "rms_displacement_along_one_axis_at_0_K_Å": null, "rms_displacement_by_axis_at_298_K_Å": null}, "ground_state": {"method": "r²SCAN+rVV10", "program": "dft", "energy_above_hull_meV_per_atom": 50, "magnetic_order": "none"}, "notes_on_the_results": {"notes": ["No Born charges could be had, so the LO–TO splitting is left out near Γ, and the top of each band of modes may be too low. So may the highest frequency, and any gap between the bands may be too wide or not be real.", "No mode is imaginary at the wavevectors that were calculated. Between them the interpolation dips to 16i cm⁻¹ in a few modes, which is probably its own error. Calculated directly at q = (1/8, 0, 0), where it gave 16i, the lowest mode is 9 cm⁻¹.", "The zone's boundary is listed only where a wave doubles the cell. The softest mode there has 54% of its kinetic energy on Se, 32% on Ge and 14% on S, and moves the atoms mostly along a. Se moves furthest.", "The displacements are unsettled and may be far off, and the sums at 50 to 200 K are less sure than the rest, since they rest on the longest waves, which the interpolation makes too soft.", "The dispersion's lines are in the reciprocal axes of the conventional cell, and run from Γ up to the wave that doubles the primitive cell. A point with * is interpolated, which is least sure for the lowest branches, and can make a real mode imaginary. Here the interpolation may well make the lowest modes too soft. Without the LO–TO splitting, its longitudinal modes may be too low at ζ = 0, and any interpolated point is less sure.", "The remaining notes are on the crystal's structure and ground state.", "The crystal's relaxation began in space group P1 with 3 atoms in the primitive cell, and ended within 0.03 Å of the higher symmetry of space group Pmm2.", "In r²SCAN+rVV10, a gap as narrow as this crystal's is often half the real one, or less."]}, "run_times": {"this_property": ["r²SCAN+rVV10 single point, 16 runs (3 atoms): from 10 s (640 k-points) to 34 s (864 k-points) on 4 vCPUs (AMD EPYC), summing to 5.4 min.", "r²SCAN+rVV10 single point, 95 runs: from 9 s (6 atoms, 360 k-points) to 49 s (24 atoms, 80 k-points) on 16 vCPUs, summing to 30 min.", "phonopy, phonon spectrum and thermal properties from given force constants, 2 runs (3 atoms): 2 s each on 4 vCPUs (AMD EPYC).", "phonopy, phonon density of states from given force constants (3 atoms): 2 s on 4 vCPUs (AMD EPYC).", "phonopy, phonon dispersion from given force constants (3 atoms): 1 s on 4 vCPUs (AMD EPYC).", "Together these used 8.3 vCPU-hours."]}}